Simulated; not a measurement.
{"formula": "CuZn2IrO6", "space_group": "P2_1/c", "property": "surface energy and band edges", "of": {"face": "(1 0 -2)", "termination": "half a plane of Cu, with O at 0.50 Å beneath it as cut"}, "method": {"name": "r²SCAN on a slab, with HSE06 for the band edges that are marked so", "program": "dft", "known_error": "Magnets with a gap are untested, and on ten faces of other crystals ionisation energies were on average 0.8 eV too low in r²SCAN and 0.4 eV off in HSE06, and up to 1.7 and 1.1 too low."}, "notes": ["The slab was started in the crystal's magnetic order, and no other was tried at the face.", "The moments are sizes, for each element's outermost atoms, however deep those lie. Each is within a sphere whose radius is about 0.4 of its atom's shortest bond, so a change in that bond at the face changes the value by that alone.", "The cut leaves half of one plane on each side, and a face that ends in a whole plane can have very different values.", "The cut breaks 16.3 Zn–O (2.09 to 2.15 Å) and 8.2 Cu–O (1.81 to 1.94 Å) bonds per nm², for the two new faces together.", "The slab's atoms weren't shaken in DFT, so any distortion that orders the orbitals at the face may have been missed. In our tests with a U on six faces whose ions have a choice of orbitals, shaking lowered two surface energies, by 12 and 23%.", "The slab is bare and stoichiometric. A learned potential (PET-OMat) chose its cut and starting positions, from which r²SCAN relaxed it, with its middle held. A reconstruction may have been missed.", "The remaining notes are on the crystal's structure and ground state.", "r²SCAN binds monovalent Cu in oxides too weakly against divalent Cu and the metal, by about 0.1 eV for each Cu atom in our test against measurement. So it makes Cu₂O unstable against CuO and Cu, though the real one is stable.", "The ground state's band edges weren't searched for again with spin–orbit coupling, so its gap with that may be too wide. The ground state's two gaps alone don't show whether spin–orbit coupling has inverted the bands.", "The magnetic orders were compared without spin–orbit coupling, which is strong on Ir, and can change which is lowest.", "r²SCAN can choose the wrong magnetic order, or give one to a crystal that really has none."], "caution": "Some of these results are doubtful; see the notes after them.", "structure": {"cell": {"a": 4.85, "b": 4.964, "c": 10.036, "beta": 120.01}, "sites": [["Cu", "2a", 0, 0, 0], ["Zn", "4e", 0.2643, 0.0432, 0.7375], ["Ir", "2d", 0.5, 0, 0.5], ["O", "4e", 0.1508, 0.1126, 0.3074], ["O", "4e", 0.2403, 0.6968, 0.0614], ["O", "4e", 0.3946, 0.2005, 0.1056]], "relaxed_in": "r²SCAN", "starting_structure": "a calculated one from the Alexandria database", "slab": {"atoms": 200, "thickness_A": 21.4, "surface_cell": {"a": 9.93, "b": 9.87, "gamma": 90.0}}}, "values": {"surface_energy_J_per_m2": 1.02, "ionisation_energy_eV": 6.02, "electron_affinity_eV": 5.83, "ionisation_energy_hse06_eV": 6.62, "electron_affinity_hse06_eV": 5.39, "gap_at_face_eV": 0.19, "tensile_surface_stress_averaged_over_directions_N_per_m": -1.9, "outer_atoms_move_out_from_slab_middle_A": {"Cu": -1.09}, "moment_within_spheres_of_topmost_atoms_μB": {"Ir": 0.73}, "their_moment_within_spheres_in_the_crystal_μB": {"Ir": 0.72}}, "ground_state": {"method": "r²SCAN", "program": "dft", "energy_above_hull_meV_per_atom": 66, "magnetic_order": "antiferromagnetic"}, "notes_on_the_results": {"notes": ["Relaxing forms new Cu–O bonds of 1.91 Å in place of severed ones.", "It moves Cu atoms by up to 1.1 Å, so the values are of a face that has rearranged, and may no longer end as it was cut.", "The values leave out spin–orbit coupling, which takes the crystal's gap from 0.19 to 0.12 eV, and can move both band edges. If it inverts the bands, the real face may have states that cross the gap.", "The remaining notes are on the crystal's structure and ground state.", "Without a U, the gap in r²SCAN of a compound with moments on an open d shell can be several times too narrow."]}, "run_times": {"this_property": ["The learned potential PET-OMat, first guess at the structure, which DFT may not use (40 atoms): 15 s on 4 vCPUs (AMD EPYC).", "The learned potential PET-OMat, screening and relaxations of candidate slabs, 4 runs: from 90 s (at most 96 atoms, 1 face) to 18 min (at most 200 atoms, 11 faces) on 16 vCPUs (AMD EPYC), summing to 25 min.", "r²SCAN relaxation in a fixed cell, 5 runs (spin-polarised, cell with vacuum): from 1.7 min (80 atoms, 15 k-points, 6 steps) to 11 min (120 atoms, 9 k-points, 7 steps) on 16 vCPUs, summing to 23 min.", "r²SCAN relaxation in a fixed cell, 2 runs (spin-polarised, cell with vacuum): 14 min (120 atoms, 40 k-points, 4 steps) and 28 min (200 atoms, 9 k-points, 9 steps) on 32 vCPUs (Intel Xeon).", "r²SCAN single point, 11 runs (spin-polarised): from 40 s (80 atoms, 8 k-points, cell with vacuum) to 23 min (200 atoms, 9 k-points, cell with vacuum) on 16 vCPUs, summing to 60 min.", "r²SCAN single point (120 atoms, 84 k-points, spin-polarised, cell with vacuum): 24 min on 32 vCPUs (Intel Xeon).", "r²SCAN single point with band energies, 4 runs (spin-polarised): from 14 s (40 atoms, 20 k-points, bands at 1 k-point) to 15 min (200 atoms, 9 k-points, bands at 14 k-points, cell with vacuum) on 16 vCPUs, summing to 21 min.", "r²SCAN single point with band energies (120 atoms, 84 k-points, bands at 29 k-points, spin-polarised, cell with vacuum): 17 min on 32 vCPUs (Intel Xeon).", "HSE06 single point with band energies (40 atoms, 20 k-points, bands at 4 k-points, spin-polarised): 2.5 min on 32 vCPUs (Intel Xeon).", "HSE06 single point, 2 runs (spin-polarised, cell with vacuum): 34 min (80 atoms, 8 k-points) and 52 min (120 atoms, 4 k-points) on 16 vCPUs (Intel Xeon).", "Together these used 103 vCPU-hours.", "These runs were for 3 cuts of its faces together."]}}